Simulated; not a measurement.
{"case": "Be in place of Ga at the interface of HfN(111) on GaN(0001)", "method": "The results below are calculated by density functional theory, and not measured. Each follows the name of its functional. The learned potential PET-MAD relaxed 62 starting structures. From its lowest and displacements of the best, r²SCAN in our DFT code (PAW, 500 eV, Gaussian smearing of 0.1 eV) relaxed 13 to 0.02 eV/Å on a shifted 4×4 k-mesh, and gave the listed sites' values on 8×8. The slab has a dipole correction. Its two ends are held, at the distance that PET-MAD's relaxation or else the clean cell gave, unless r²SCAN's stress across it was over 0.3 GPa and so reset that. HSE06, also in our DFT code, ran on the whole cell at r²SCAN's structures. Its value is its difference from r²SCAN on 5×5, added to r²SCAN's. Taking that on 4×4 instead moves the energies and shifts that are given by up to 0.03 eV. For 4 of HSE06's sites our DFT code warned that a state with a gap or unpaired electrons might lie lower, which wasn't pursued. Band edges are the bulk crystal's in the same functional, placed in the cell by the potential at its atoms. For the lower density, only each region's lowest site, and any undistorted rival of a distorted one, were relaxed again by r²SCAN in a wider cell, with spin where they had it and values on 3×3. The meshes leave a change of under about 0.03 eV between the densities unresolved. A site has spin only where a moment is given. Nothing has spin–orbit coupling.", "check_against_measurements": "Too few measurements were found to check this method on compounds: r²SCAN missed 5 measured shifts of the barrier, all but one by hydrogen at an unknown density, by 0.06 eV (root mean square), against 0.14 eV for guessing no change. At contacts on Si and Ge the same method failed its checks of both segregation energies and shifts. No measurement tested a segregation or partition energy at a contact on a compound, which site is lowest, the barriers themselves, or any value in HSE06 or at the lower density.", "numerical_checks": "In 24 cases at contacts, r²SCAN single points in VASP came within 0.08 eV of our DFT code's for one segregation energy each and any shift, and a finer k-mesh moved those by up to 0.04 eV. A longer search found no lower site for that energy but for a form of Se in Si that only a dense sheet can take. A slab thinner by a fifth moved four dopants' energies at one contact by up to 0.07 eV from the semiconductor's interior and 0.13 eV from the metal's.", "limits": "This is one ordered interface at 0 K, with one dopant atom in each cell. It has no steps, dislocations, vacancies, clusters or second phases, which can dominate a real sample, and nothing tests whether so much of the dopant would dissolve.", "interface": "Calculated figures here are r²SCAN's, unless another method is named. HfN (rock salt, space group Fm-3m, with a = 4.53 Å before straining) is laid with its (111) face on GaN(0001), and its [−1 0 1] direction along the semiconductor's [1 1 −2 0]. The semiconductor has r²SCAN's own lattice, and the contact is strained to fit it, by −0.5% both along that direction and across it. That leaves it under a mean compression of 1.7 GPa, which a relaxed film lacks. That stress raises a dopant's energy inside the contact by about 0.05 eV for each 5 Å³ that it adds, and does the opposite for one that shrinks the crystal. This orientation was picked because it fits a small cell, and needn't be the one in which a real film grows. The GaN ends in a plane of 4 Ga. The next plane has 4 N, and the one over it 4 Hf. The bonds from the semiconductor to the contact, up to 1.2 times the sum of the covalent radii, are 4 Ga–N of 1.93 Å. The slab has 24 Å of the semiconductor under 16 Å of the contact. The contact's far face is held on the strained crystal's sites, and is bare. Hydrogen closes 3 of the 4 bonds of the semiconductor's far face, and lone pairs fill the rest. A thick or doped crystal would screen the semiconductor's polarisation, but this slab doesn't, so an electron's energy falls by 0.031 eV for each Å of depth. The learned potential PET-MAD searched over where the contact begins and how the two lie, and r²SCAN relaxed 3 of its lowest structures. The lowest of those was taken, with chemical potentials in the middle of their range. Short anneals with that potential then found no lower arrangement of the same atoms. The search may have missed a lower structure, and kept only abrupt ones, so any mixing or further reaction of the two crystals is left out. The structure wasn't compared with a measured one.", "definitions": "The segregation energy is that of the cell with Be on the lowest site found at the interface, less that with it on the lowest found in one side's interior, both in place of Ga. It is negative where the dopant prefers the interface, which reaches from about 3.8 Å under the boundary to 4.0 Å over it. The boundary is the height at which GaN, below, meets HfN. The energies in sites count from that lowest site at the interface. Every cell is neutral and has one dopant, so in an interior too the dopants form a sheet. Its carriers can pass to the other side, 1 to 2 nm away, so that reference isn't a bulk crystal's at a set Fermi level. The shift is the doped cell's barrier for electrons less the clean cell's, from the electrostatic potential at the deep atoms of each side, so that it includes any band bending in the first 1 to 2 nm. The barrier for holes changes by as much the other way. A barrier lies between the Fermi level and a band edge of bulk GaN, and is negative where the Fermi level is in that band. Be was also tried in place of Hf, with DFT only where the potential put that near the lowest. Sites that replace different atoms are compared at the chemical potentials that the crystals GaN and HfN set. It wasn't tried in place of N or as an interstitial, where it may lie lower.", "warnings": ["Inside GaN the dopant trades some charge with HfN, which lowers that reference by an amount that depends on its depth and density.", "Some of these results are doubtful; see the notes after them."], "dopant_density_in_1e14_per_cm2": 2.85, "segregation_energy_eV": {"from the interior of GaN": {"r2SCAN": -1.25, "HSE06": -1.53}}, "electron_barrier_shift_eV": {"r2SCAN": 0.89, "HSE06": 1.01}, "lowest_site_at_the_interface": {"relaxed_in": "r2SCAN", "place": "the first atomic layer of GaN", "sort": "in place of Ga", "height_over_the_boundary_A": -1.1, "neighbours": "4 N at 1.80 to 2.03 Å and 2 Hf at 3.51 Å", "replaces_atom": 65}, "barriers_eV": {"r2SCAN": {"clean": {"for electrons": 0.44, "for holes": 1.91}, "doped": {"for electrons": 1.33, "for holes": 1.02}}, "HSE06": {"clean": {"for electrons": 0.72, "for holes": 2.48}, "doped": {"for electrons": 1.73, "for holes": 1.47}}}, "at_a_lower_density_in_r2SCAN": {"dopant_density_in_1e14_per_cm2": 0.71, "segregation_energy_eV": {"from the interior of GaN": -0.33}, "electron_barrier_shift_eV": 0.18, "neighbours_at_the_interface": "4 N at 1.80 to 1.95 Å and 3 Hf at 3.49 to 3.50 Å"}, "sites": [{"relaxed_in": "r2SCAN", "place": "the interior of GaN", "sort": "in place of Ga", "height_over_the_boundary_A": -13.9, "neighbours": "4 N at 1.80 to 1.86 Å", "replaces_atom": 36, "counts_as_the_interface": false, "energy_eV": {"r2SCAN": 1.25, "HSE06": 1.53}, "raises_the_upper_ends_levels_against_the_lowers_by_eV": {"r2SCAN": -2.46}}, {"relaxed_in": "r2SCAN", "place": "the fifth atomic layer of GaN", "sort": "in place of Ga", "height_over_the_boundary_A": -6.2, "neighbours": "4 N at 1.83 to 1.85 Å", "replaces_atom": 62, "counts_as_the_interface": false, "energy_eV": {"r2SCAN": 0.81}, "raises_the_upper_ends_levels_against_the_lowers_by_eV": {"r2SCAN": -2.24}}, {"relaxed_in": "r2SCAN", "place": "the third atomic layer of GaN", "sort": "in place of Ga", "height_over_the_boundary_A": -3.6, "neighbours": "4 N at 1.82 to 1.90 Å", "replaces_atom": 60, "counts_as_the_interface": true, "energy_eV": {"r2SCAN": 0.41, "HSE06": 0.42}, "electron_barrier_shift_eV": {"r2SCAN": 1.92, "HSE06": 2.13}}, {"relaxed_in": "r2SCAN", "place": "the first atomic layer of GaN", "sort": "in place of Ga", "height_over_the_boundary_A": -1.1, "neighbours": "4 N at 1.80 to 2.03 Å and 2 Hf at 3.51 Å", "replaces_atom": 65, "counts_as_the_interface": true, "energy_eV": {"r2SCAN": 0.0, "HSE06": 0.0}, "electron_barrier_shift_eV": {"r2SCAN": 0.89, "HSE06": 1.01}}, {"relaxed_in": "r2SCAN", "place": "the second atomic layer of HfN", "sort": "in place of Hf", "height_over_the_boundary_A": 1.2, "neighbours": "3 N at 1.73 to 1.74 Å, 3 Ga at 2.82 to 2.83 Å and 6 Hf at 3.28 Å", "replaces_atom": 85, "moved_off_that_site_A": 0.8, "counts_as_the_interface": true, "energy_eV": {"r2SCAN": -0.34, "HSE06": -0.32}, "electron_barrier_shift_eV": {"r2SCAN": 0.11, "HSE06": 0.18}}], "change_in_an_electrons_potential_energy": {"about": "In r²SCAN, with the dopant on that lowest site: the median over the other atoms in slices of 4 Å, against the deep atoms of GaN.", "height_over_the_boundary_A": [-25, -22, -18, -14, -10, -6, -2, 2, 6, 10, 14, 17], "eV": [-0.01, -0.01, 0.0, 0.01, 0.03, 0.04, 0.08, -0.74, -0.9, -0.9, -0.9, -0.9]}, "structures": {"about": "Cartesian positions in Å, both relaxed in r²SCAN. The doped one has the lowest site at the interface, and began from PET-MAD's relaxed structure. Atoms count from 1.", "cell": [[6.3657, 0.0, 0.0], [-3.1829, 5.5129, 0.0], [0.0, 0.0, 55.61]], "boundary_z": 32.42, "held_atoms": [1, 2, 9, 10, 17, 18, 25, 26, 33, 34, 35, 110, 111, 118, 119, 126, 127, 134, 135], "clean": ["Ga 3.108 5.467 8.100", "N 1.583 4.586 7.464", "Ga 3.172 5.505 13.302", "N 3.180 5.509 10.058", "Ga 1.582 4.587 10.696", "N 1.582 4.587 12.649", "N 3.173 5.506 15.248", "Ga 1.582 4.588 15.897", "Ga 4.766 2.748 8.144", "N 3.172 1.829 7.519", "Ga 4.765 2.750 13.305", "N 4.765 2.749 10.062", "Ga 3.165 1.825 10.714", "N 3.174 1.831 12.657", "N 4.765 2.750 15.250", "Ga 3.173 1.831 15.896", "Ga 0.058 5.467 8.100", "N -1.600 4.588 7.519", "Ga -0.007 5.505 13.302", "N -0.015 5.509 10.058", "Ga -1.600 4.597 10.714", "N -1.601 4.586 12.657", "N -0.009 5.506 15.248", "Ga -1.601 4.588 15.896", "Ga 1.583 2.825 8.100", "N -0.007 1.829 7.519", "Ga 1.582 2.752 13.302", "N 1.583 2.742 10.058", "Ga 0.000 1.825 10.714", "N -0.010 1.831 12.657", "N 1.582 2.750 15.248", "Ga -0.009 1.831 15.896", "H 3.190 1.838 6.500", "H -1.600 4.568 6.500", "H -0.024 1.838 6.500", "Ga 3.173 5.507 18.490", "N 1.582 4.588 17.842", "Ga 3.172 5.508 23.676", "N 3.173 5.508 20.436", "Ga 1.581 4.589 21.083", "N 1.581 4.589 23.029", "Ga 4.764 2.751 18.489", "N 3.173 1.832 17.842", "Ga 4.764 2.752 23.676", "N 4.764 2.751 20.435", "Ga 3.173 1.832 21.083", "N 3.172 1.833 23.029", "Ga -0.010 5.507 18.490", "N -1.601 4.588 17.842", "Ga -0.011 5.508 23.676", "N -0.010 5.508 20.436", "Ga -1.602 4.589 21.083", "N -1.602 4.589 23.029", "Ga 1.582 2.751 18.490", "N -0.010 1.832 17.842", "Ga 1.581 2.752 23.676", "N 1.581 2.751 20.436", "Ga -0.010 1.832 21.083", "N -0.011 1.833 23.029", "Ga 3.171 5.510 28.863", "N 3.172 5.509 25.622", "Ga 1.580 4.590 26.270", "N 1.580 4.591 28.215", "N 3.171 5.510 30.808", "Ga 1.579 4.591 31.453", "Ga 4.763 2.753 28.863", "N 4.763 2.752 25.622", "Ga 3.172 1.834 26.270", "N 3.171 1.834 28.215", "N 4.762 2.754 30.808", "Ga 3.171 1.835 31.453", "Ga -0.012 5.510 28.863", "N -0.011 5.509 25.622", "Ga -1.602 4.590 26.270", "N -1.603 4.591 28.215", "N -0.012 5.510 30.808", "Ga -1.604 4.591 31.453", "Ga 1.580 2.753 28.863", "N 1.580 2.752 25.622", "Ga -0.011 1.834 26.270", "N -0.012 1.834 28.215", "N 1.579 2.754 30.808", "Ga -0.012 1.835 31.453", "N 1.575 4.594 33.386", "Hf 1.569 0.922 34.443", "N 3.166 0.000 35.801", "Hf -0.018 1.839 37.149", "N 1.575 0.919 38.447", "N 3.166 1.838 33.386", "Hf -0.022 3.679 34.444", "N 1.575 2.757 35.801", "Hf -1.609 4.595 37.149", "N -0.016 3.675 38.447", "N -1.608 4.594 33.386", "Hf 4.752 0.922 34.443", "N 6.349 0.000 35.801", "Hf 3.165 1.839 37.149", "N 4.758 0.919 38.447", "N -0.016 1.838 33.386", "Hf 3.160 3.679 34.444", "N 4.758 2.757 35.801", "Hf 1.574 4.595 37.149", "N 3.166 3.676 38.447", "Hf 4.758 2.757 39.747", "N -0.017 1.838 41.056", "Hf 3.167 3.675 42.375", "N 4.759 2.757 43.712", "Hf 1.580 4.592 45.010", "N 3.164 3.678 46.249", "Hf 3.164 0.003 47.798", "N 1.572 4.597 49.110", "Hf 6.349 0.000 39.747", "N -1.608 4.595 41.056", "Hf 4.759 0.919 42.376", "N 6.350 0.000 43.712", "Hf 3.172 1.835 45.010", "N 4.755 0.921 46.249", "Hf 1.572 2.759 47.798", "N 3.163 1.841 49.110", "Hf 1.575 2.757 39.747", "N 3.166 1.838 41.056", "Hf -0.016 3.675 42.376", "N 1.576 2.757 43.712", "Hf -1.603 4.592 45.010", "N -0.019 3.678 46.249", "Hf 6.347 0.003 47.798", "N -1.611 4.597 49.110", "Hf 3.166 0.000 39.747", "N 1.575 4.595 41.056", "Hf 1.576 0.919 42.376", "N 3.167 0.000 43.712", "Hf -0.011 1.835 45.010", "N 1.572 0.921 46.249", "Hf 4.755 2.759 47.798", "N -0.019 1.841 49.110"], "doped": ["Ga 3.108 5.467 8.159", "N 1.583 4.586 7.522", "Ga 3.168 5.503 13.359", "N 3.179 5.508 10.116", "Ga 1.581 4.586 10.754", "N 1.579 4.585 12.707", "N 3.167 5.503 15.305", "Ga 1.576 4.584 15.953", "Ga 4.766 2.748 8.203", "N 3.172 1.829 7.577", "Ga 4.761 2.747 13.362", "N 4.764 2.748 10.120", "Ga 3.163 1.824 10.772", "N 3.171 1.829 12.715", "N 4.759 2.747 15.307", "Ga 3.167 1.828 15.953", "Ga 0.058 5.467 8.159", "N -1.600 4.588 7.577", "Ga -0.011 5.503 13.359", "N -0.017 5.508 10.116", "Ga -1.602 4.596 10.772", "N -1.604 4.584 12.715", "N -0.015 5.503 15.305", "Ga -1.607 4.584 15.953", "Ga 1.583 2.825 8.159", "N -0.007 1.829 7.577", "Ga 1.578 2.750 13.359", "N 1.581 2.741 10.116", "Ga -0.002 1.824 10.772", "N -0.014 1.829 12.715", "N 1.576 2.747 15.305", "Ga -0.015 1.828 15.953", "H 3.190 1.838 6.559", "H -1.600 4.568 6.559", "H -0.024 1.838 6.559", "Ga 3.166 5.502 18.547", "N 1.574 4.583 17.899", "Ga 3.164 5.502 23.733", "N 3.164 5.501 20.493", "Ga 1.573 4.582 21.140", "N 1.572 4.583 23.086", "Ga 4.757 2.746 18.545", "N 3.165 1.827 17.899", "Ga 4.755 2.745 23.738", "N 4.756 2.745 20.491", "Ga 3.165 1.826 21.140", "N 3.164 1.827 23.086", "Ga -0.017 5.502 18.547", "N -1.609 4.584 17.899", "Ga -0.021 5.502 23.733", "N -0.019 5.501 20.493", "Ga -1.610 4.582 21.140", "N -1.611 4.582 23.086", "Ga 1.574 2.746 18.546", "N -0.017 1.827 17.899", "Ga 1.572 2.744 23.732", "N 1.573 2.745 20.493", "Ga -0.019 1.826 21.140", "N -0.021 1.827 23.086", "Ga 3.143 5.494 28.937", "N 3.164 5.504 25.678", "Ga 1.570 4.584 26.317", "N 1.569 4.585 28.252", "N 3.078 5.458 30.889", "Be 1.570 4.587 31.361", "Ga 4.752 2.748 28.895", "N 4.753 2.747 25.688", "Ga 3.158 1.826 26.332", "N 3.155 1.825 28.282", "N 4.752 2.749 30.852", "Ga 3.145 1.821 31.406", "Ga -0.005 5.494 28.937", "N -0.023 5.504 25.678", "Ga -1.612 4.588 26.332", "N -1.614 4.592 28.283", "N 0.061 5.458 30.890", "Ga -1.613 4.605 31.406", "Ga 1.569 2.767 28.936", "N 1.570 2.745 25.678", "Ga -0.018 1.826 26.332", "N -0.017 1.826 28.283", "N 1.569 2.845 30.889", "Ga -0.007 1.821 31.405", "N 1.570 4.590 33.391", "Hf 1.568 0.915 34.415", "N 3.164 -0.005 35.812", "Hf -0.026 1.837 37.155", "N 1.570 0.916 38.425", "N 3.155 1.829 33.413", "Hf -0.009 3.680 34.363", "N 1.572 2.753 35.811", "Hf -1.615 4.589 37.156", "N -0.021 3.673 38.429", "N -1.613 4.597 33.413", "Hf 4.751 0.899 34.364", "N 6.345 -0.006 35.812", "Hf 3.162 1.838 37.156", "N 4.753 0.916 38.429", "N -0.015 1.829 33.413", "Hf 3.145 3.680 34.365", "N 4.755 2.752 35.817", "Hf 1.568 4.592 37.153", "N 3.161 3.673 38.428", "Hf 4.756 2.753 39.732", "N -0.018 1.834 41.057", "Hf 3.166 3.672 42.372", "N 4.757 2.754 43.707", "Hf 1.578 4.590 45.005", "N 3.165 3.675 46.245", "Hf 3.164 0.003 47.798", "N 1.572 4.597 49.110", "Hf 6.348 -0.003 39.734", "N -1.609 4.590 41.057", "Hf 4.757 0.915 42.372", "N 6.348 -0.001 43.707", "Hf 3.169 1.834 45.005", "N 4.756 0.919 46.245", "Hf 1.572 2.759 47.798", "N 3.163 1.841 49.110", "Hf 1.572 2.752 39.734", "N 3.166 1.834 41.057", "Hf -0.017 3.673 42.372", "N 1.574 2.754 43.707", "Hf -1.605 4.590 45.005", "N -0.018 3.675 46.245", "Hf 6.347 0.003 47.798", "N -1.611 4.597 49.110", "Hf 3.163 -0.003 39.733", "N 1.574 4.590 41.056", "Hf 1.575 0.915 42.374", "N 3.165 -0.002 43.707", "Hf -0.013 1.834 45.006", "N 1.573 0.919 46.245", "Hf 4.755 2.759 47.798", "N -0.019 1.841 49.110"]}, "notes_on_the_results": {"warnings": ["At the interface r²SCAN puts Be 0.34 eV lower in place of Hf, so the main values aren't those of its lowest site.", "On some of the other sites r²SCAN's Fermi level reaches a band edge, which limits their shifts.", "The clean cell has a built-in field, so its band edges are followed to the boundary, and in r²SCAN its barriers change by 0.03 eV for each Å by which that is placed differently.", "In r²SCAN a site about halfway to the interior of GaN differs from the like site there by −0.44 eV, so that reference depends on its depth or its neighbours.", "In r²SCAN the segregation energy from GaN changes by +0.92 eV at the lower density, so the main value isn't a lone dopant's."]}, "run_times": ["r²SCAN relaxation in our DFT code, 17 runs (135 atoms): 196 to 707 s each on 16 vCPUs (AMD EPYC).", "search of the dopant's sites with the learned potential PET-MAD (135 atoms): 133 s on 16 vCPUs (AMD EPYC).", "r²SCAN single point in our DFT code, 21 runs (2 to 135 atoms): 6 to 1,065 s each on 16 vCPUs (AMD EPYC).", "HSE06 single point in our DFT code, 5 runs (135 atoms): 459 to 1,433 s each on 60 vCPUs (AMD EPYC, Intel Xeon).", "HSE06 single point in our DFT code, 5 runs (135 atoms): 501 to 885 s each on 32 vCPUs (AMD EPYC).", "HSE06 single point in our DFT code (4 atoms): 12 s on 16 vCPUs (AMD EPYC).", "HSE06 single point in our DFT code (2 atoms): 31 s on 16 vCPUs (AMD EPYC).", "r²SCAN relaxation in our DFT code, 3 runs (540 atoms): 317 to 1,782 s each on 60 vCPUs (AMD EPYC, Intel Xeon).", "r²SCAN single point in our DFT code, 3 runs (540 atoms): 342 to 1,832 s each on 60 vCPUs (Intel Xeon).", "r²SCAN band edges of a bulk crystal in our DFT code, 2 runs (4 atoms): 7 to 9 s each on 16 vCPUs (AMD EPYC).", "HSE06 band edges of a bulk crystal in our DFT code (4 atoms): 11 s on 16 vCPUs (AMD EPYC)."]}